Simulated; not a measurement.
{"formula": "Sr6ScAl(BO3)6", "space_group": "R-3", "property": "elastic stiffness", "method": {"name": "r²SCAN, from the stresses under strains of about 1% with the atoms relaxed, at 0 K", "program": "dft", "known_error": "In our tests of r²SCAN on semiconductors and insulators without moments, the bulk modulus was typically 6% from the measured one (167 crystals), and the shear modulus 4%, mostly too high (57)."}, "notes": ["The constants are the independent ones, in Voigt's notation, with x along a and y in the plane of a and b.", "The first three moduli are a polycrystal's, as Hill's means of Reuss's and Voigt's bounds, and they give the sound speeds and the Debye temperature. The hydrostatic bulk modulus is a single crystal's, in the limit of zero pressure. The minimum conductivity is Cahill's estimate of what vibrations alone would carry in the same solid fully disordered, at high temperature, and isn't the crystal's.", "An elastically stable crystal can still have unstable vibrations.", "The remaining notes are on the crystal's structure and ground state.", "The gap in r²SCAN is typically 20 to 30% too narrow, by our tests."], "structure": {"cell": {"a": 12.04, "c": 9.002}, "sites": [["Sr", "18f", 0.0401, 0.4727, 0.305], ["Sc", "3a", 0, 0, 0], ["Al", "3b", 0, 0, 0.5], ["B", "18f", 0.056, 0.1864, 0.2388], ["O", "18f", 0.0108, 0.2643, 0.1914], ["O", "18f", 0.0279, 0.8754, 0.1428], ["O", "18f", 0.0439, 0.1501, 0.3862]], "relaxed_in": "r²SCAN", "starting_structure": "a calculated one from the Materials Cloud three-dimensional crystals database, as copied in the data set Massive Atomic Diversity"}, "values": {"bulk_modulus_GPa": 99.2, "shear_modulus_GPa": 55.0, "young_modulus_GPa": 139, "poisson_ratio": 0.27, "elastically_stable": true, "elastic_constants_GPa": {"C11": 159, "C12": 53.6, "C13": 63.1, "C33": 232, "C44": 53.2, "C14": 1.2, "C15": 10.7}, "density_g_per_cm3": 4.19, "hydrostatic_bulk_modulus_GPa": 97.4, "bulk_modulus_bounds_GPa": [97.4, 101], "shear_modulus_bounds_GPa": [53.5, 56.5], "universal_anisotropy_index": 0.32, "bulk_over_shear_modulus": 1.81, "young_moduli_along_x_y_z_GPa": [129, 129, 195], "linear_compressibilities_along_x_y_z_per_TPa": [4.09, 4.09, 2.08], "longitudinal_sound_speed_km_per_s": 6.42, "transverse_sound_speed_km_per_s": 3.62, "mean_sound_speed_km_per_s": 4.03, "debye_temperature_K": 527, "minimum_lattice_thermal_conductivity_W_per_m_K": 1.5}, "ground_state": {"method": "r²SCAN", "program": "dft", "energy_above_hull_meV_per_atom": 0, "magnetic_order": "none"}, "run_times": {"this_property": ["r²SCAN relaxation in a fixed cell for the elastic constants, 5 runs (32 atoms, 4×4×4 k-mesh): from 14 s (3 steps) to 42 s (5 steps) on 16 vCPUs (AMD EPYC), summing to 2.5 min."]}}